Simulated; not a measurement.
{"formula": "Ge3TeSe2", "space_group": "P3m1", "property": "point defect", "of": {"defect": "Te vacancy"}, "method": {"name": "DD-RSH-CAM supercell at one k-point, with the atoms held where r²SCAN+rVV10 left them after a search in PBEsol, and corrected for its size", "program": "VASP 6.6.1, with our DFT code for the band gap and the permittivities, and pydefect 0.10.1 for the correction", "known_error": "Seven anion vacancies' levels were 0.2 eV from measured ones on average."}, "notes": ["Charges from +2 to −4 were calculated, in a supercell of 54 atoms whose images lie 12.0 Å apart. There, at one mean-value k-point, away from Γ, VASP relaxed 25 defect structures with PBEsol, and then, with r²SCAN+rVV10, the best at each charge that the defect held. A relaxation stops, often at its first step in the second functional, once it is predicted to gain under 4 meV more in the first or 8 meV in the second, and that gain is counted. One that runs out of steps may have up to 50 meV left. The size correction (after Kumagai and Oba) uses a static permittivity of 35 to 99 by axis.", "VASP then ran DD-RSH-CAM on six of the defect's structures and on the perfect cell, with the atoms held. Those are the states that were stable in r²SCAN or might become so, and the hybrid hasn't tested any other charge. The valence-band top is the perfect cell's highest level, moved by r²SCAN's step from its k-point to the true top, and the gap of 0.6 eV is DD-RSH-CAM's by our DFT code. These values leave out spin–orbit coupling, which narrows the ground state's gap by 0.12 eV. DD-RSH-CAM's share of exact exchange falls from 100% at short range to 3% at long range, which is the inverse of the crystal's electronic permittivity, and is half way between at 0.4 Å.", "The study in r²SCAN has these doubts. A charge more negative than −2 would be unusual for this defect, and isn't counted. Its last electrons may be trapped on the host's atoms beside it. Whether a charge more negative than −2 is stable isn't known, since that turns on an energy that this method can't give. The hybrid ran only on its structures, so a level beside a charge of −4 isn't settled here either.", "A shallow level's depth isn't the hybrid's own, since the model takes its mass and permittivity from the study in r²SCAN.", "The remaining notes are on the crystal's structure and ground state.", "Without spin–orbit coupling, a narrow gap in r²SCAN+rVV10 of a compound of Sb, Te, Hg or Tl can be too wide as well as too narrow.", "With spin–orbit coupling a gap in r²SCAN+rVV10 is usually too narrow, so it needn't be nearer the real one than the gap without."], "caution": "Some of these results are doubtful; see the notes after them.", "values": {"host_band_gap_eV": 0.55, "stable_charges": [0, -1, -2], "further_charges_may_be_stable": true, "transition_levels": [{"charges": "0/-1", "above_valence_band_eV": 0.0, "below_conduction_band_eV": 0.55, "kind": "shallow acceptor"}, {"charges": "-1/-2", "above_valence_band_eV": 0.0, "below_conduction_band_eV": 0.55, "kind": "shallow acceptor"}]}, "structure": {"cell": {"a": 4.007, "c": 10.456}, "sites": [["Ge", "1a", 0, 0, 0], ["Ge", "1b", "1/3", "2/3", 0.323], ["Ge", "1c", "2/3", "1/3", 0.6801], ["Te", "1a", 0, 0, 0.4702], ["Se", "1b", "1/3", "2/3", 0.8038], ["Se", "1c", "2/3", "1/3", 0.1246]], "relaxed_in": "r²SCAN+rVV10", "starting_structure": "a calculated one from the Open Quantum Materials Database"}, "ground_state": {"method": "r²SCAN+rVV10", "program": "our DFT code", "energy_above_hull_meV_per_atom": 55, "magnetic_order": "none"}, "notes_on_the_results": {"notes": ["As the Fermi level rises through the gap, the defect's charge goes from 0 to −1, then −2. (0/−1) is shallow: no deeper state of its hole was found, and a hydrogen-like model with a calculated band mass of 0.31 free-electron masses binds it by under 0.01 eV. (−1/−2) is shallow: no deeper state of its hole was found, and a hydrogen-like model with a calculated band mass of 0.31 free-electron masses binds it by under 0.01 eV. No positive state was found to be stable in the gap (though the crossing (+2/−2) lies only 0.02 eV inside the valence band).", "Counting from the valence-band top, the study from r²SCAN+rVV10's energies, in HSE06's gap of 0.7 eV, has (0/−1) shallow, under 0.01 eV from the valence-band top by a hydrogen-like model; (−1/−2) shallow, under 0.01 eV from the valence-band top by a hydrogen-like model; (−2/−4) at 0.52 eV. That puts (−2/−4) 0.18 eV below HSE06's conduction-band bottom. Not all of that study's levels are settled.", "At a charge of −2, one Ge atom nearby moves 3.4 Å, into the empty site, and then has 5 Ge at 2.56 to 2.79 Å.", "In DD-RSH-CAM some of the charge is in a band at a charge of −1, so that state is left out.", "These further numbers aren't settled. A state at a charge of −1 isn't counted, since some of the charge is in a band. If it is counted, then by DD-RSH-CAM's own states, at +2, 0, −1, −2, −3 and −4, (−1/−2) lies 0.11 eV above the valence-band top. The energy of so spread a hole depends on the cell. At its one k-point, the perfect crystal's highest filled level lies 0.12 eV below the valence-band top, and the hole gains up to 0.07 eV by exchange with itself.", "At a charge of −2 it has in effect become Ge on Te's site beside a vacancy of Ge. No barrier to that change was calculated, so a plain vacancy may persist, with other levels. Only the nearest neighbours are listed, so longer bonds may be left out."]}, "run_times": {"this_property": ["Our DFT code, r²SCAN DFPT permittivity and Born charges with their ground state (6 atoms, 243 k-points, 1,125-point k-mesh for the density and further k-points of its own for the field's response): 4.5 min on 4 vCPUs (AMD EPYC).", "Our DFT code, RPA@r²SCAN dielectric matrix at one q-point with its ground state (6 atoms, 4 k-points, 1,305 empty bands, 150 eV screening cutoff): 11 s on 16 vCPUs (AMD EPYC).", "Our DFT code, DD-RSH-CAM single point (6 atoms, 144 k-points): 50 s on 16 vCPUs (AMD EPYC).", "Our DFT code, DD-RSH-CAM's screened stand-in single point with band energies, 2 runs (6 atoms, 144 k-points): 65 s (bands at 1 k-point) and 1.9 min (bands at 5 k-points) on 16 vCPUs (AMD EPYC).", "Our DFT code, r²SCAN single point, 2 runs (6 atoms): 5 s (72 k-points) and 8 s (243 k-points) on 4 vCPUs.", "Our DFT code, r²SCAN single point with band energies (6 atoms, 192 k-points, bands at 124 k-points): 11 s on 16 vCPUs (Intel Xeon).", "Our DFT code, r²SCAN single point with band energies, 2 runs (6 atoms, 192 k-points): 6 s (bands at 15 k-points) and 14 s (bands at 39 k-points) on 4 vCPUs.", "Our DFT code, HSE06 single point with band energies, 2 runs (6 atoms, 144 k-points): 58 s (bands at 1 k-point) and 1.9 min (bands at 5 k-points) on 16 vCPUs.", "Our DFT code, r²SCAN single point with band energies (6 atoms, 144 k-points, bands at 4 k-points): 9 s on 4 vCPUs (Intel Xeon Platinum 8488C).", "Our DFT code, r²SCAN DFPT Γ-point phonons, permittivity and Born charges with their ground state (6 atoms, 243 k-points, 1,125-point k-mesh for the density and further k-points of its own for the field's response): 12 min on 4 vCPUs (Intel Xeon Platinum 8488C).", "pydefect, finite-size charge corrections, 32 runs: 1 to 4 s each on 4 vCPUs, summing to 77 s.", "Its runs, timed or not, include those on the perfect crystal, and the semilocal search for the defect's structures."]}}